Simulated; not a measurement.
{"formula": "Pd3V2S8", "space_group": "Pbam", "property": "Bader charges", "method": {"name": "r²SCAN, with Bader's analysis of the density", "program": "our DFT code", "known_error": "In our tests on over 100 crystals, our DFT code's and VASP's mean charges of an element differed by 0.01 e in the median, and by about 0.3 e at most, in perchlorates, where our DFT code's match a calculation with all the electrons."}, "notes": ["Sites are numbered by element in the order of the structure's list, and are given only where an element's atoms differ by 0.05 e or more.", "A Bader charge is not an oxidation state: in a salt it's usually smaller, and in an alloy it also counts how the atoms share the space.", "Our own script averages the atoms' charges, and gives any maximum of the density on a bond between two like atoms of a non-metal or metalloid to those atoms."], "caution": "The crystal's structure or ground state is in some doubt; see the notes after the results.", "values": {"mean_charges_e": {"Pd": 0.35, "V": 1.58, "S": -0.53}, "charges_of_unlike_sites_e": {"S1": -0.64, "S2": -0.62, "S3": -0.42, "S4": -0.43}, "mean_basin_volumes_Å3": {"Pd": 16.2, "V": 8.6, "S": 23.2}}, "structure": {"cell": {"a": 10.305, "b": 14.415, "c": 3.381}, "sites": [["Pd", "2a", 0, 0, 0], ["Pd", "4g", 0.1312, 0.2751, 0], ["V", "4h", 0.2041, 0.8755, 0.5], ["S", "4g", 0.0434, 0.8428, 0], ["S", "4g", 0.2254, 0.9929, 0], ["S", "4h", 0.0707, 0.378, 0.5], ["S", "4h", 0.2359, 0.7161, 0.5]], "relaxed_in": "r²SCAN", "starting_structure": "a guess, made by putting other elements into a known structure and scaling its cell"}, "ground_state": {"method": "r²SCAN", "program": "our DFT code", "energy_above_hull_meV_per_atom": 39, "magnetic_order": "none"}, "notes_on_the_results": {"notes": ["The remaining notes are on the crystal's structure and ground state.", "Another structure of this formula, one from OQMD in space group P-3m1, lies 19 meV per atom below the crystal.", "In r²SCAN, a gap as narrow as this crystal's is often half the real one, or less."]}, "run_times": {"this_property": ["Our DFT code, r²SCAN single point with Bader charges (26 atoms, 84 k-points): 22 s on 16 vCPUs (AMD EPYC)."]}}